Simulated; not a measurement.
{"formula": "Mo2TeS3", "space_group": "P3m1", "property": "electronic permittivity and Born charges", "method": {"name": "HSE06 perturbation theory, with the ions held, on the structure from r²SCAN+rVV10", "program": "dft", "known_error": "In our tests of HSE06 on 19 crystals without moments, the electronic permittivity was typically 2% from the measured one, and at worst 35% too low."}, "notes": ["The indices and the reflectance, at normal incidence, hold well below the gap and above the vibrations, and the polarisability is by Clausius and Mossotti's relation. A single permittivity is a mean over directions, and the single index and the reflectance follow from the mean electronic permittivity. The principal indices are listed lowest first, and the birefringence is their spread.", "Tensors have x along a and y in the plane of a and b, and a Born tensor is that of the atom at its site's listed position, with a row for each direction of the field. An element's sites are numbered in the structure's order.", "The structure's stability wasn't tested in HSE06.", "The values leave out spin–orbit coupling."], "caution": "Some of these results are doubtful; see the notes after them.", "values": {"electronic_permittivity": 12.9, "refractive_index": 3.59, "principal_refractive_indices": [2.501, 4.028, 4.028], "birefringence": 1.527, "reflectance_below_the_gap": 0.319, "electronic_polarisability_Å3_per_formula_unit": 22.5, "electronic_permittivity_tensor": [[16.2, 0, 0], [0, 16.2, 0], [0, 0, 6.25]], "born_charges_e": [{"site": "Mo1", "mean": -0.84, "tensor": [[-0.92, 0, 0], [0, -0.92, 0], [0, 0, -0.66]]}, {"site": "Mo2", "mean": -1.82, "tensor": [[-2.41, 0, 0], [0, -2.41, 0], [0, 0, -0.65]]}, {"site": "Te", "mean": 1.39, "tensor": [[1.84, 0, 0], [0, 1.84, 0], [0, 0, 0.5]]}, {"site": "S1", "mean": 0.41, "tensor": [[0.57, 0, 0], [0, 0.57, 0], [0, 0, 0.09]]}, {"site": "S2", "mean": 0.5, "tensor": [[0.47, 0, 0], [0, 0.47, 0], [0, 0, 0.55]]}, {"site": "S3", "mean": 0.37, "tensor": [[0.46, 0, 0], [0, 0.46, 0], [0, 0, 0.18]]}]}, "structure": {"cell": {"a": 3.259, "c": 12.854}, "sites": [["Mo", "1a", 0, 0, 0], ["Mo", "1b", "1/3", "2/3", 0.4737], ["Te", "1a", 0, 0, 0.624], ["S", "1a", 0, 0, 0.3572], ["S", "1b", "1/3", "2/3", 0.1192], ["S", "1b", "1/3", "2/3", 0.8811]], "relaxed_in": "r²SCAN+rVV10", "starting_structure": "a calculated one from the Materials Project"}, "ground_state": {"method": "r²SCAN+rVV10", "program": "dft", "energy_above_hull_meV_per_atom": 55, "magnetic_order": "none"}, "notes_on_the_results": {"notes": ["Those differ slightly, which adds to the error of any difference between the runs, and can by itself fail a check.", "The field's k-mesh was a little too coarse. So HSE06's response is corrected by two thirds of the change that r²SCAN shows from that mesh to a converged one, since HSE06's electronic permittivity changed by about that share in our tests. Uncorrected, the mean electronic permittivity is 12.74.", "Where the gap without exact exchange is narrow or closed, as it is here, HSE06's electronic permittivity can be far off.", "The remaining notes are on the crystal's structure and ground state.", "Learned potentials relaxed some other structures of this formula and put them higher, and DFT didn't calculate them, so one may still be lower.", "In r²SCAN+rVV10, a gap as narrow as this crystal's is often half the real one, or less."]}, "run_times": {"this_property": ["HSE06 single point (6 atoms, 98 k-points): 17 s on 16 vCPUs (Intel Xeon).", "HSE06 DFPT permittivity and Born charges with their ground state (6 atoms, 98 k-points): 5.1 min on 16 vCPUs (Intel Xeon).", "r²SCAN DFPT permittivity and Born charges with their ground state (6 atoms, 98 k-points): 74 s on 4 vCPUs (Intel Xeon).", "r²SCAN DFPT permittivity and Born charges with their ground state (6 atoms, 225 k-points, further k-points of its own for the field's response): 17 s on 16 vCPUs (Intel Xeon).", "Together these used 96 vCPU-minutes."]}}